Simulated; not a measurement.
{"formula": "Ag2InAlSe4", "space_group": "I-4", "property": "point defect", "of": {"defect": "Sn on In's site"}, "method": {"name": "r²SCAN+rVV10 supercell at one k-point, searched from several starting structures in PBEsol, corrected for its size, and set against HSE06's band edges", "program": "VASP 6.6.1, with our DFT code for the band edges and the permittivity, and pydefect 0.10.1 for the correction", "known_error": "Twenty donors' levels were 0.15 eV from measured ones on average, but the seven deeper than 0.1 eV were 0.4 off and the worst 1.4; formation energies were 0.5 eV off for Schottky and Frenkel pairs, nearly all in halides, and a like calculation of neutral oxygen vacancies was 0.8 eV off."}, "notes": ["Charges from +1 to −1 were calculated, in a supercell of 48 atoms whose images lie 11.1 Å apart. There, at one mean-value k-point, away from Γ, VASP relaxed eight defect structures with PBEsol, and then, with r²SCAN+rVV10, the best at each charge that the defect held. A relaxation stops, often at its first step in the second functional, once it is predicted to gain under 4 meV more in the first or 8 meV in the second, and that gain is counted. One that runs out of steps may have up to 50 meV left. The size correction (after Kumagai and Oba) uses a static permittivity of 9.6 to 9.7 by axis.", "The remaining notes are on the crystal's structure and ground state.", "r²SCAN+rVV10 puts Cu's and Ag's filled d levels too high, so such a compound's gap is typically 0.6 to 1.1 eV too narrow, and can close."], "caution": "Some of these results are doubtful; see the notes after them.", "values": {"host_band_gap_eV": 1.61, "stable_charges": [1, 0, -1], "transition_levels": [{"charges": "+1/0", "above_valence_band_eV": 1.29, "below_conduction_band_eV": 0.31}, {"charges": "0/-1", "above_valence_band_eV": 1.49, "below_conduction_band_eV": 0.11}], "formation_energy_with_fermi_level_at_valence_band_top_eV": {"+1": -0.41, "0": 0.88, "-1": 2.38}, "formation_energy_with_fermi_level_in_mid_gap_eV": 0.39, "growth_for_these_energies": {"favours_the_defect": "most", "chemical_potentials_from_elements_at_0_K_eV": {"Sn": -0.49, "In": -1.05}, "in_equilibrium_with": ["solid AgAlSe₂ from the Materials Project", "solid AgSnSe₂ from the Materials Project"]}, "unpaired_electrons": {"+1": 0, "0": 1, "-1": 0}, "capture_of_a_carrier": {"charge_before": 0, "captures": "hole", "zero_phonon_line_eV": 1.3, "relaxation_energy_eV": 0.32, "mean_phonon_energy_meV": 25, "huang_rhys_factor": 12.9, "classical_barrier_to_nonradiative_capture_eV": 0.75, "emission_peak_if_radiative_eV": 0.98, "emission_width_at_300_K_eV": 0.31}}, "structure": {"cell": {"a": 6.051, "c": 11.316}, "sites": [["Ag", "2a", 0, 0, 0], ["Ag", "2c", 0, 0.5, 0.25], ["In", "2b", 0, 0, 0.5], ["Al", "2d", 0, 0.5, 0.75], ["Se", "8g", 0.2292, 0.2652, 0.632]], "relaxed_in": "r²SCAN+rVV10", "starting_structure": "a calculated one from the Materials Project"}, "ground_state": {"method": "r²SCAN+rVV10", "program": "our DFT code", "energy_above_hull_meV_per_atom": 1, "magnetic_order": "none"}, "notes_on_the_results": {"notes": ["Aligned by the mean electrostatic potential, HSE06's valence-band top lies 0.38 eV below r²SCAN+rVV10's, and its conduction-band bottom 0.21 eV above r²SCAN+rVV10's, whose gap is 1.01 eV with the supercell's settings. Unless it is said below, a deep level stays put while those edges move, so its depth changes by that edge's shift.", "At a charge of +1, it has 4 Se at 2.57 Å, where In had 4 Se at 2.59 Å. At a charge of 0, with one unpaired electron and 82% of the atoms' spin on one Sn and four Se, it has 4 Se at 2.69 Å, where In had 4 Se at 2.59 Å. At a charge of −1, it has 4 Se at 2.81 to 2.88 Å and 1 Ag at 3.36 Å, where In had 4 Se at 2.59 Å, and lies 0.8 Å off the site.", "At a charge of 0 the defect can capture a hole from the valence-band top, which frees 1.30 eV. The atoms then move, by 3.0 amu^½ Å in mass-weighted distance, and give 0.32 eV to phonons, so the emission peaks at 0.98 eV. Of that relaxation, 0.06 eV is the correction for the cell's size, mostly for the ions' polarisation beyond it. The motion and its forces are only those within the cell. By the forces that set off that motion, the phonons' mean energy is 25 meV, and so the Huang–Rhys factor is 13. That makes the band 0.21 eV wide at half its height in the cold, and 0.31 eV at 300 K. The two states' parabolas cross 0.75 eV up, which is the classical barrier to capture without light. Any error in HSE06's gap passes into these energies. Stiff modes rule the phonons' mean energy, so the Huang–Rhys factor is a lower bound. In our tests in GaN, this method's emission peaks were 0.15 to 0.9 eV too low.", "These further numbers aren't settled. At a charge of 0 the search for a trapped electron found one that is bound by 0.41 eV, but only 23% of it lies on its leading atom. The distortion that traps the electron costs 0.37 eV, so that its light would peak at 0.82 eV.", "With the Fermi level less than 0.41 eV above the valence-band top its energy is below zero, so it would form until it had pushed the Fermi level back.", "The level (0/−1) lies inside r²SCAN's own conduction band, and would leave the gap if it moved with that edge to HSE06's. The level (0/−1) lies so near the conduction-band bottom that the charge −1 may not be stable. The charge 0 is stable by only 0.10 eV, which is within this method's error, so it may not be stable at all. Only the nearest neighbours are listed, so longer bonds may be left out."]}, "run_times": {"this_property": ["Our DFT code, r²SCAN single point, 2 runs (8 atoms): 12 s (200 k-points) and 14 s (4×4×4 k-mesh) on 4 vCPUs.", "Our DFT code, r²SCAN single point with band energies, 3 runs (8 atoms): from 7 s (5×5×5 k-mesh, bands at 4 k-points) to 13 s (4×4×4 k-mesh, bands at 3 k-points) on 4 vCPUs, summing to 31 s.", "Our DFT code, HSE06 single point with band energies (8 atoms, 75 k-points, bands at 2 k-points): 43 s on 16 vCPUs (AMD EPYC).", "Our DFT code, r²SCAN DFPT Γ-point phonons, permittivity and Born charges with their ground state (8 atoms, 5×5×5 k-mesh, 8×8×8 k-mesh for the density and further k-points of its own for the field's response): 3.4 min on 4 vCPUs (AMD EPYC).", "pydefect, finite-size charge corrections, 14 runs: 2 to 3 s each on 4 vCPUs, summing to 29 s.", "Its runs, timed or not, include those on the perfect crystal, and any on an element, but not those behind its hull of competing phases."]}}